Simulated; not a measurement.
{"formula": "Cd4ZnS5", "space_group": "R3m", "property": "piezoelectric response", "method": {"name": "r²SCAN, from the Berry phases and stresses of strained cells, the Born charges and the vibrations at Γ, at 0 K", "program": "dft", "known_error": "In our tests of r²SCAN on three crystals like wurtzite, d₃₃ was 2 to 20% from the measured one, and a soft crystal's coefficients, or those whose electrons' and atoms' parts largely cancel, can be much further off."}, "notes": ["The coefficients are the independent ones of one domain, in Voigt's notation, with x along a and y in the plane of a and b. e is for a held strain, and d for a free crystal.", "The remaining notes are on the crystal's structure and ground state.", "The gap in r²SCAN is typically 20 to 30% too narrow, by our tests."], "structure": {"cell": {"a": 4.078, "c": 50.371}, "sites": [["Cd", "3a", 0, 0, 0], ["Cd", "3a", 0, 0, 0.1963], ["Cd", "3a", 0, 0, 0.4019], ["Cd", "3a", 0, 0, 0.5981], ["Zn", "3a", 0, 0, 0.7988], ["S", "3a", 0, 0, 0.0503], ["S", "3a", 0, 0, 0.2465], ["S", "3a", 0, 0, 0.4524], ["S", "3a", 0, 0, 0.6484], ["S", "3a", 0, 0, 0.8449]], "relaxed_in": "r²SCAN", "starting_structure": "a calculated one from the Alexandria database"}, "values": {"largest_longitudinal_e_C_per_m2": 0.29, "largest_longitudinal_d_pC_per_N": 5.4, "largest_shear_d_pC_per_N": 9.7, "size_of_hydrostatic_d_pC_per_N": 0.5, "largest_longitudinal_g_mV_m_per_N": 63.6, "largest_thickness_coupling_k2_percent": 1.0, "largest_shear_thickness_coupling_k2_percent": 2.8, "largest_clamped_film_e31f_C_per_m2": 0.31, "largest_harvesting_figure_GPa": 1.2, "e_C_per_m2": {"e15": -0.17, "e22": -0.18, "e31": -0.16, "e33": 0.29}, "d_pC_per_N": {"d15": -8.1, "d22": -2.6, "d31": -2.8, "d33": 5.1}, "elastic_constants_GPa": {"C11": 91.1, "C12": 48.0, "C13": 45.1, "C33": 108, "C44": 15.8, "C14": -7.8}}, "ground_state": {"method": "r²SCAN", "program": "dft", "energy_above_hull_meV_per_atom": 24, "magnetic_order": "none"}, "notes_on_the_results": {"notes": ["The longitudinal e is largest in size along c, at +0.29 C/m². Of that, −0.71 comes from the electrons with the atoms held, and +1.00 from the atoms' shifts, to which the vibration at 243 cm⁻¹ (76% S and 17% Cd, by kinetic energy) gives +0.98.", "A plate's most nearly longitudinal thickness vibration has a coupling k² of up to 1.0%, with the plate's normal along (x, y, z) = (0.00, 0.93, 0.37). Along it, the static permittivity with the cell held is 9.3, and the stiffness against stretching is 97 GPa. A shear thickness vibration's k² is up to 2.8%, with the normal along (x, y, z) = (0.00, 0.57, 0.82). Its motion is along (x, y, z) = (0.00, 0.85, −0.53), with an e of 0.26 C/m² in size and a stiffness at zero field of 28.1 GPa. The static permittivity along that normal is 9.1.", "In a film that its substrate holds in the plane, the transverse coefficient e₃₁,f, which is the charge on its faces for a stretch in the plane, is up to 0.31 C/m² in size, with the film's normal along (x, y, z) = (0.00, 0.94, 0.34). With that normal, e₃₁,f is +0.31 C/m² for a stretch along (x, y, z) = (0.00, −0.34, 0.94), against +0.23 for one across that. Of the +0.31, −0.71 comes from the electrons with the atoms held, and +1.02 from the atoms' shifts. The harvesting figure e₃₁,f²/ε is up to 1.2 GPa, with the normal along (x, y, z) = (0.00, 0.94, 0.34), where the film's relative permittivity is 9.4.", "In size, the largest longitudinal d is 5.4 pC/N, along (x, y, z) = (0.00, 0.91, 0.41). The largest voltage coefficient g of a plate with electrodes on its faces, which is d over the free crystal's permittivity, both along its normal, is 63.6 mV m/N, along (x, y, z) = (0.00, 0.91, 0.41). The largest shear coefficient of any cut is 9.7 pC/N in size, with the field along a, and the shear in a plane that contains the field. The hydrostatic coefficient, which is the polarisation that an equal pressure on all sides gives, is 0.5 pC/N in size. For a field along the polar axis, in whichever sense gives the larger result, the least of the three principal strain coefficients is −2.8 pC/N."]}, "run_times": {"this_property": ["r²SCAN DFPT Γ-point phonons, permittivity and Born charges with their ground state (10 atoms, 100 k-points, further k-points of its own for the field's response): 55 s on 16 vCPUs (AMD EPYC).", "r²SCAN single point with Berry-phase polarisation (10 atoms, 8×8×8 k-mesh): 69 s on 4 vCPUs (AMD EPYC).", "r²SCAN single point with Berry-phase polarisation, 4 runs (10 atoms, 8×8×8 k-mesh): 57 to 87 s each on 16 vCPUs (AMD EPYC), summing to 4.6 min.", "Together these used 93 vCPU-minutes."]}}